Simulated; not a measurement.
{"formula": "Sc7In3N2", "space_group": "Cmmm", "property": "plasma frequency and Fermi velocity", "method": {"name": "r²SCAN", "program": "The DFT code and BoltzTraP2 26.3.1", "known_error": "In our tests on 28 metals, its plasma frequencies missed the measured ones by 13% in the median and were mostly too high, most of all in the magnets Fe and FeSn, at 1.7 and 2.6 times the measured."}, "notes": ["BoltzTraP2 interpolated the bands from 417 irreducible k-points. The sums over the Fermi surface are at 300 K, without spin–orbit coupling. The plasma frequency is Drude's, unscreened. All electrons are taken to have one mean free path λ, which isn't calculated. Correlations that make electrons heavier are left out."], "values": {"plasma_frequency_eV": 2.07, "rms_fermi_velocity_1e5_m_per_s": 2.54, "resistivity_times_mean_free_path_1e-16_ohm_m2": 30.2, "lowest_plasma_frequency_eV": 1.75, "highest_plasma_frequency_eV": 2.35, "resistivity_times_mean_free_path_along_best_axis_1e-16_ohm_m2": 24.2, "resistivity_times_mean_free_path_along_worst_axis_1e-16_ohm_m2": 39.7}, "structure": {"cell": {"a": 4.481, "b": 22.636, "c": 4.399}, "sites": [["Sc", "2a", 0, 0, 0], ["Sc", "4i", 0, 0.1975, 0], ["Sc", "4i", 0, 0.3988, 0], ["Sc", "4j", 0, 0.0967, 0.5], ["In", "2c", 0.5, 0, 0.5], ["In", "4j", 0, 0.3047, 0.5], ["N", "4i", 0, 0.0983, 0]], "relaxed_in": "r²SCAN", "starting_structure": "a calculated one from the Alexandria database"}, "ground_state": {"method": "r²SCAN", "program": "dft", "energy_above_hull_meV_per_atom": 34, "magnetic_order": "none"}, "notes_on_the_results": {"notes": ["The plasma frequency is 2.35 eV along c, 2.06 along a and 1.75 along b, with a root mean square of 2.07.", "The resistivity times λ is 24.2 × 10⁻¹⁶ Ω m² along c, 30.4 along a and 39.7 along b, with a harmonic mean of 30.2."]}, "run_times": {"this_property": ["r²SCAN single point with band energies, 5 runs (12 atoms, 243 k-points): from 8 s (bands at 75 k-points) to 17 s (bands at 320 k-points) on 16 vCPUs (AMD EPYC), summing to 70 s.", "BoltzTraP2, band interpolation and Boltzmann transport, 3 runs (12 atoms, 7 bands): from 3 s (75 irreducible k-points) to 5 s (176 irreducible k-points) on 4 vCPUs (Intel Xeon), summing to 11 s.", "Together these used 19 vCPU-minutes."]}}